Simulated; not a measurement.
{"material": "amorphous Ti₀.₇Y₀.₃O₁.₈₅ on AlGaAs₂", "family": "amorphous insulators on silicon, germanium and other cubic channels", "design": {"channel": "AlGaAs2", "host": "Ti", "guest": "Y", "share": 0.3, "nitrogen": 0}, "what": "band alignment of amorphous Ti₀.₇Y₀.₃O₁.₈₅ and AlGaAs₂(001), as the mean of 10 stacks", "method": "A stack is periodic, with two abrupt interfaces on AlGaAs₂(001), and has no native oxide, interlayer or hydrogen. No fixed charge is added. Both of the channel's faces end in Al and Ga. The insulator has just enough extra anions to take the electrons of the faces' cut bonds. The channel is an unstrained, ordered cell of eight atoms, and not a random alloy. The insulator was melted and quenched between the faces by the learned potential PET-MAD, with every mass set to 25 u, under restraints that keep the channel whole, its back bonds free of anions, the anions apart and the film unpolarised. Then r²SCAN relaxed it for up to about eight steps at one k-point, with the channel's inner planes held, and lined up the two sides by the potentials at their atoms. The insulator's edges are medians over 6 cells of the glass alone, which PET-MAD quenched and r²SCAN relaxed. They are from PBE0 with 1/ε∞ of exact exchange, in one snapshot of PET-MAD's zero-point and 300 K vibrations. The channel's edges are HSE06's at r²SCAN's lattice, with the valence edge raised as spin–orbit coupling raises r²SCAN's. The code is our DFT code, but for the channel's lattice and spin–orbit shift and the glass's ε∞, which are VASP's. VASP is version 6.6.1, in our patched build r9 for the channel, and our patched build r10 for the permittivity. Stacks and cells of the glass are tested by their structures, with limits of our own, and those that fail are left out of the means. A stack fails if no chain of bonds leads through its insulator, if it holds a molecule of N₂, or if it partly crystallised. A cell of the glass fails for either of the last two reasons, and also counts as partly crystallised if neighbouring cations' bond-order vectors q₆ overlap by over 0.5 on average. One with a bond between two anions is also run in r²SCAN on 2×2×2 k-points, and fails unless it has a gap of at least 0.5 eV there. Any that fail several tests are counted under only one. The method's own check against measurements was made without these tests. In 3 of the 6 cells of the glass that count, the conduction edge passes over a different number of empty levels in the snapshot than at rest, so its shift with the vibrations is partly a change of level. PET-MAD gives forces in two ways, as the gradient of its energy and by a quicker direct prediction, which needn't agree with it. The glass alone was quenched with the gradient. The stacks, and the glasses in the method's own check against measurements, were quenched with the direct forces. On average, the middles of the stacks' films are 94% as dense as the glass. The optical permittivity is from r²SCAN in VASP.", "check_against_measurements": {"summary": "This method failed its check, against internal photoemission from one group on 12 channels and photoemission from seven groups on silicon. Between channels, a change in the insulator's conduction edge over the channel's valence edge was 0.68 eV off (root mean square), where 0.5 was allowed and predicting no change gives 0.70. A change of insulator was 0.69 eV off for electrons, against 0.64, and 0.87 for holes, against 0.92. Without silica, both were about twice as far off as predicting no change. Against internal photoemission, the conduction edges of insulators other than silica lay 0.5 eV too low on silicon, on average, and 0.5 eV too high on germanium. Barriers for holes were 0.7 eV too high on average, and Al₂O₃'s and HfO₂'s on silicon 0.9 to 2.3 eV too high. Nine of the alloy channels weren't compared, SiGe among them. The channel's gap, which the barrier for electrons subtracts, is unchecked, as are the density, the permittivity and the bonds.", "properties": {}}, "caveats": ["The potential feels no long-range field, and it sets where the ions near the interface end up, and so the interface's dipole. Melting eight pairs again in r²SCAN moved their mean barriers by up to 0.7 eV, and the standard errors leave that out.", "A stack has a gap if r²SCAN gives it over 0.3 eV at its one k-point. The others are averaged in, and the mean is unsound if they are the majority.", "By our own rule, a cell is partly crystallised if its cations' strongest Bragg peak is over half a perfect crystal's. Glassy ones have 0.15 to 0.4 of it, and some lie between.", "The hybrid's gaps of these glasses can miss those of real films by about 2 eV either way. Silica's is 9.9 eV against a measured 8.9 (Afanas'ev and Stesmans, 2000)."], "percent_of_stacks_with_a_gap": 100.0, "channel_gap_ev": 1.736, "values": {"electron_barrier_ev": 0.266, "hole_barrier_ev": 2.936, "insulator_gap_ev": 4.937, "density_g_cm3": 3.979, "optical_permittivity": 4.417}, "standard_errors_of_sampling": {"electron_barrier_ev": 0.045, "hole_barrier_ev": 0.052, "insulator_gap_ev": 0.044, "density_g_cm3": 0.021, "optical_permittivity": 0.014}, "standard_deviation_between_stacks_ev": 0.095, "with_the_glass_edges_from": {"r2scan": {"electron_barrier_ev": -0.473, "hole_barrier_ev": 2.247}, "hse06": {"electron_barrier_ev": 0.044, "hole_barrier_ev": 2.913}, "dielectric_dependent_pbe0_at_rest": {"electron_barrier_ev": 0.321, "hole_barrier_ev": 3.171}}, "tests_of_the_structures": {"stacks": {"calculated": 10, "passed": 10}, "cells_of_the_glass": {"calculated": 6, "passed": 6}}, "definitions": "The barrier for holes is the channel's valence edge less the insulator's, and that for electrons is the insulator's conduction edge less the channel's. By our own rule, the glass's valence edge passes over one filled level for every 20 anions, which in oxides usually puts it 0.2 to 0.7 eV under the highest, and with nitrogen can put it further. Its conduction edge passes over up to as many empty levels that are spread over fewer than ten atoms.", "run_times": ["r²SCAN and HSE06 on the channel's crystal in our DFT code (8 atoms): 41 s on 16 vCPUs (AMD EPYC).", "melt and quench of the insulator on the channel with PET-MAD, 10 runs (231 atoms): 624 to 1,528 s each on 16 vCPUs (AMD EPYC, Intel Xeon).", "r²SCAN relaxation of the stack in our DFT code, 10 runs (231 atoms): 316 to 683 s each on 16 vCPUs (Intel Xeon).", "melt, quench and vibrations of the glass with PET-MAD, on its energy's gradient, 6 runs (97 atoms): 3,360 to 3,659 s each on 4 vCPUs (AMD EPYC).", "r²SCAN relaxation of the glass in our DFT code, 6 runs (97 atoms): 145 to 357 s each on 16 vCPUs (AMD EPYC).", "levels of the glass in our DFT code, once with HSE06 and twice with dielectric-dependent PBE0, 6 runs (97 atoms): 196 to 452 s each on 16 vCPUs (AMD EPYC, Intel Xeon)."]}